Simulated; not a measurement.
{"film": "NiSi", "face": "NiSi(010)", "precursor": "Ni(acac)2", "co_reactants": ["SiH3Cl"], "abbreviations": {"Hacac": "acetylacetone (enol), C5H8O2", "acac": "acetylacetonate, C5H7O2"}, "about": "A calculated cycle of thermal atomic layer deposition (ALD), in growth on one face of the film itself, so it says nothing of nucleation on another material. Its values are calculated, and use a measurement only where they say so. The precursor and the process may never have been tried, and volatility wasn't calculated. * marks an adsorbed species, (g) a gas and (s) a solid. Formulas show which atoms are joined, and no multiple bonds.", "caveat": "In rev-vdW-DF2's tests of this slab with Cl, CO and an adatom, a finer k-mesh than the energies' moved an energy of adsorption by up to 0.01 eV (0.9%), a wider cell (where the site was the same) by 0.05 eV (3.9%), and more held layers by 0.03 eV (2.3%), where the percentages are of those energies' mean size. Large adsorbates in the wide cell also shift the top atoms sideways, by up to 0.5 Å, which those tests don't cover. ", "series": ["Thermal ALD on NiSi(010) with SiH3Cl, in which the metal's precursor changes", "Thermal ALD on NiSi(010) from Ni(acac)2, in which the co-reactant changes", "Thermal ALD from Ni(acac)2 and SiH3Cl, in which the film or its face changes"], "conditions": "Ni(acac)2 at 10 Pa for 2 s, then SiH3Cl at 100 Pa for 10 s, each followed by 5 s in vacuum.", "method": {"slab": "The slab was cut from the crystal at rev-vdW-DF2's lattice (a = 5.156, b = 3.364, c = 5.600 Å), and is 6.7 Å thick, with its lowest 40% of atoms held and Ni and Si outermost. In rev-vdW-DF2 its surface energy is 16% above that of the lowest face that was tried, (111), at chemical potentials midway between those of the film's equilibria with its two neighbouring solids.", "dft": "Plane-wave PAW DFT in our DFT code. Each adsorbed fragment and each step was calculated alone on a slab about 11 to 14 Å wide. Learned potentials proposed poses and paths, and rev-vdW-DF2 gave the structures and the adsorbates' harmonic vibrations. r²SCAN+rVV10, optB88-vdW and RPBE are single points on those. optB88-vdW is close kin to rev-vdW-DF2, so their agreement shows little. RPBE has no dispersion, and can leave a molecule unbound on those structures, which acts as a false barrier to its landing, so its kinetics means little for bulky precursors.", "network": "The steps were listed by rule: the loss of each ligand, the scissions of small fragments, chosen transfers of H and of ligands, and the ways to volatile products. A step outside that list may be faster. A metal complex or silane that any of our cycles doses is taken only in the pose in which it lands, even where a step makes it on the face. Some have a form that is lower by 0.2 to about 2 eV, so such a step can be far too slow. A larger ligand breaks down only by the one or two routes that a rough search with the learned potential PET-MAD found easiest, and takes H in one order. That choice matters: for one Ru precursor, adding other cycles' carbon fragments cut the growth 7 to 600 times, and the precursor's own deposition thousands of times.", "rates": "Harmonic transition-state theory, on the adsorbates' own modes less a saddle's lowest, with those under 50 cm⁻¹ raised to that, and ideal gases with their full entropy. There's no tunnelling, and equivalent paths count once. Diffusion and a molecule's landing in its adsorbed state are assumed to have no barrier. An atom joins or leaves a solid, with no barrier, as a bare adatom. On a flat face a lone one usually lies well above the solid, so the last ligand may leave more easily at a real step or island. A metal atom can also do so with one of the face's O, as at a kink, and in a further run with one halogen. Either can give etching, which may or may not be real. Where DFT's layers of a compound film's own elements, or of Al or Zn, gather into islands, atoms also pass straight between those and the solids, which can speed etching as well as growth, though a step's values are a lone adatom's. Other atoms first have to leave theirs.", "simulation": "Our own mean-field rate equations, with 15 sites a nm² and nothing fitted to measurements, ran from the clean face for up to 100 cycles. Residues can go on building up for thousands, so even a growth that isn't marked as still changing may later fall, or stop. By-products never return, one with a metal, Si or B but no C or H leaves no faster than its vapour pressure in that functional allows (where it isn't also a reactant, and the calculated solids and 100 Pa of O2 can make it up; RPBE's is often many powers of ten above the others', and can give false etching), and the face keeps its structure. In a cycle, residues stay on top and block the face, and a solid that their chemical potentials favour is only noted. The precursor was also run by itself, on the steps that all its cycles on this face share, and once more with its metal's carbides, nitrides, oxides and phosphides free to grow and one atomic layer of the film within reach. Any carbon of its own can also become graphite, with no barrier, in a third such run, and in no other. In those three its own O, and its N except on a nitride, are crowded as its other fragments are. No other solid has a surface of its own, so the model can miss the growth of an oxide that ends a real window. The cycles ended sooner only where they repeated exactly, or were very slow to integrate. Any others are marked as still changing if their deposit varied by over 5% plus 0.005 atoms a nm² in the last 30, unless they swing. A swing's mean can depend on the time steps. The metal and each calculated compound of the film's two elements can grow, with no barrier to nucleation or to mixing, though a bare metal atom reaches a compound only through its pure solid, and one atomic layer of the earlier film can react in each cycle, or in the whole of a reactant's run by itself. Many windows rest on that depth. Si or B that nothing takes up stays adsorbed, so its dose limits itself by assumption. Bare foreign adatoms that are under 1e-20 a site name no solid, unless the face also holds islands of them, or bare carbon chains.", "crowding": "A fragment's binding weakens as in DFT's layers of it, or of one with the same two or more atoms other than H, and steeply beyond the densest, which a small cell can make too sharp for a large ligand. Any other, and NH3, is raised by the layer's spreading pressure times its van der Waals footprint, and if it's volatile by at most its binding. Any attraction in DFT's layers is left out, unless single atoms gather into islands. A gas with a calculated vapour pressure counts as volatile above 1e-4 Pa, a sharp switch that can itself start or stop the growth. Only this cycle's own layers lend their curves, so another cycle on this face may crowd the same fragment differently. A molecule that may lie on top of the layer takes almost no room, so one that evaporates slowly can pile up past a layer. A metal complex's saddle is raised as its reactants are, and any other by the mean of its two sides. There are no hydrogen bonds between unlike species, so NH3 and H2O are hindered too much. In 5678 of our rev-vdW-DF2 calculations of a fragment or a saddle in a layer of another, made after this rule was chosen, the mean rise was 0.52 eV, and 0.80 eV by this rule, whose mean error was 0.50 eV (77% of the rises' mean size). 40% of those layers were of O, CO, Cl or F, and 75% on pure metals. A full layer can jam, since a step's products need their whole size in it, which can give a false lack of growth. Growth can be very sensitive to those sizes: making one residue 7% smaller cut one cycle's a hundredfold, and giving fragments that differ only in H their own sizes, in place of one, moved some onsets by over 200 K, in several functionals alike. The model also assumes that H crowds only H, that bare metal atoms crowd only each other, that a co-reactant's own O, N, halogen, Si, B, Al or Zn species crowd only each other (but for O beside a halide or oxide precursor), and that all the rest crowd each other. In DFT's layers those groups do crowd each other. The assumption stands in for a real layer's defects and for reactions on top of it, so the groups' amounts can add up to more than a real face holds. One further run has a single group. Where a layer was calculated in two cells, and its lone fragment binds more strongly in the wider one than in the narrower, that gain is left out, as is any smaller repulsion."}, "checks_against_measurements": ["This model missed our pass mark against published processes (70% of each outcome right, and temperatures within 50 K, better than guessing their median and 75% in order). So did an earlier version, whose cases guided its changes. It ran at its own doses, on flat faces, and is fitted to no case, but wasn't built blind to any. Growth counted, self-limited or not, at any temperature that the paper tried, unless one foreign solid stayed favoured. The figures are rev-vdW-DF2's. Its new cases are too few for a pass. Of 6 processes that grew the metal, it grew it in 3, but all of those are just old cases with one more dose. In 6 that grew an oxide or a nitride, it grew no metal, but nothing else either. For 7 precursors, its temperatures of decomposition were a mean 219 K from the published ones (42% of the absolute temperature; +162 K with its sign), or 120 K (23%; +40 K) if their carbon can become graphite, against 85 K for guessing their median. Many of the published ones are only upper bounds, and one is disputed. On the old cases, which are no test of the changes, it grew the metal in 19 of the 24 that did (RPBE in 4, and rev-vdW-DF2 in 2 if every adsorbate crowds every other), and wrongly in 3 of the 11 that didn't. It was off by 78 K (16%; +58 K) in 18 lowest reported temperatures of growth, against 47 K for guessing, and by 267 K (50%; +255 K) in 8 of decomposition, or 126 K (24%; +37 K) with graphite, against 86 K. Temperatures outside 50 to 650 °C count as those ends, and without graphite 9 of the 15 precursors didn't decompose below 650 °C. Most of the processes that grew the metal burn the ligands of Ru, Rh or Ir, and none confirms the model's growth from a chloride, or of a silicide or an aluminide.", "The model also missed our pass mark on published processes for Co, Cu, Ni, Pt, W and four nitrides, with no silicide or aluminide among them. They were listed beforehand, but the model was then changed after runs on closely related cycles, and a few weren't calculated. In rev-vdW-DF2 it grew the metal in 13 of 15 that did (7 if every adsorbate crowds every other, and 4 in RPBE), though two of those were only a Cu precursor's own decomposition. The count stayed at 13 until more of nitrogen's steps were added, which made it 14, but that came after these results had been seen, so the gain is no test. It grew the metal in just 2 of 12 more that had been set aside as poorer tests. It grew a conducting nitride in 2 of 10 that did, and only from 450 °C. Of 28 that gave an oxide, another nitride or nothing, it wrongly grew the conductor in 11 (4 with that crowding), and nothing in 14. With O₂ or O₃ as the only co-reactant, all 12 processes of Co, Cu, Ni and W really gave oxides, but it gave the metal in 7. It was off by a mean 122 K (23% of the absolute temperature; +89 K with its sign) in 11 lowest reported temperatures of growth, most of all on the nitrides, against 79 K for guessing their median. In 11 temperatures of decomposition, many only bounds and none on Cu or Ni, it was off by 264 K (51%; +264 K), or 135 K (26%; +84 K) with graphite, against 66 K. Those figures count as 650 °C the 2 that didn't grow below that, and the 7 that didn't decompose (1 with graphite).", "Against the tabulated enthalpies of 26 whole reactions of 12 precursors (halides, carbonyls and RuO₄), for each molecule of precursor, the mean absolute error was 1.57 eV (47% of the mean size) in rev-vdW-DF2, 1.59 (47%) in r²SCAN+rVV10, 1.94 (57%) in optB88-vdW and 1.76 (52%) in RPBE. Every one was too far uphill in every method, so the methods' spread doesn't show this error. VASP repeated three of them in all but RPBE, and was a further 0.05 to 0.36 eV uphill (2% to 13% of the error). In rev-vdW-DF2, 93 differences between them of over 0.3 eV (5.1 on average) were 15% off, and 95% had the right sign. So rev-vdW-DF2 missed our pass mark (0.5 eV and 15%). For 3 that burn two precursors' ligands, the mean absolute error was 5.53 eV (8.9% of the mean size) in rev-vdW-DF2, 4.46 (7.1%) in r²SCAN+rVV10, 5.67 (9.1%) in optB88-vdW and 4.88 (7.8%) in RPBE. So rev-vdW-DF2 missed our pass mark (the same).", "Against 15 barriers of small molecules on Ru, Rh, Ir and NiAl, derived from measurements (three are those of functionals that match molecular beams, one of them RPBE), the mean absolute error was 0.41 eV (46% of the mean size) in rev-vdW-DF2, 0.50 (55%) in r²SCAN+rVV10, 0.35 (39%) in optB88-vdW and 0.16 (18%) in RPBE. On average rev-vdW-DF2 put the 7 from the gas 0.56 eV (77%) too low, the 5 splittings on the surface 0.29 eV (31%) too low and the 3 recombinations 0.28 eV (22%) too high. In rev-vdW-DF2, 29 differences between them of over 0.2 eV (0.87 on average) were 58% off, and 86% had the right sign. So rev-vdW-DF2 missed our pass mark (0.2 eV and 25%, with differences under 50% off and 85% right in sign). RPBE met it. Trends between faces are barely tested. No measured case had a halogen, a precursor or a large ligand, or was on Mo or a silicide.", "Against 9 binding energies of H, O and small molecules on Ru, Rh and Ir, derived from measurements, the mean absolute error was 0.33 eV (29% of the mean size) in rev-vdW-DF2, 0.49 (43%) in r²SCAN+rVV10, 0.33 (29%) in optB88-vdW and 0.29 (25%) in RPBE. In rev-vdW-DF2, all of them were too strong. RPBE's error is mostly that of NH₃ and two alkanes, which it binds too weakly or not at all. In rev-vdW-DF2, 7 differences between them of over 0.2 eV (0.61 on average) were 25% off, and 100% had the right sign. So rev-vdW-DF2 missed our pass mark (0.2 eV and 25%, with differences under 50% off and 85% right in sign). Trends between faces are barely tested. No measured case had a halogen, a precursor or a large ligand, or was on Mo or a compound."], "this_network": {"fragments": 83, "steps": {"with a saddle": 112, "with no saddle on their lowest proposed path": 3, "with an estimated top": 5, "dropped, since a fragment of theirs falls apart by itself": 1}, "layers": 17}, "how_steps_are_given": "Each functional's list is the reaction energy and the barrier (electronic, in eV), and log10 of the rate constant per second at 200, 300 and 400 °C. All are for the bare face, and count from reactants that lie apart, so crowding changes them. A rate is the constant times each reactant's coverage, and a landing's is for one site at its dose's pressure. The bonds and the prefactor are rev-vdW-DF2's, and the prefactor goes with the electronic barrier at 300 °C. The lists of fastest steps rank only scissions, chosen transfers and desorption, and not additions or most other reverse steps, which may be faster.", "cycle": {"simulation": "rev-vdW-DF2's at 400 °C", "outcome": "no growth of NiSi, with solid SiO2 favoured", "route": "A closed route for one unit of film, which doesn't run at any useful rate. It's pieced together from the commonest steps in any of that simulation's cycles, with a preference for taking up a co-reactant and for ordinary by-products.", "net": {"reaction": "Ni(acac)2(g) + SiH3Cl(g) → NiSi(s) + 2 Hacac(g) + HCl(g)", "electronic energy, and free energy at 200, 300 and 400 °C with each gas at 1 bar, in eV": {"rev-vdW-DF2": [-1.01, -1.7, -1.85, -2.0], "r²SCAN+rVV10": [-0.72, -1.41, -1.57, -1.72], "optB88-vdW": [-0.58, -1.27, -1.42, -1.58], "RPBE": [-0.88, -1.57, -1.72, -1.87]}, "agreement": "The functionals agree on the sign at 300 °C, where they differ by up to 0.43 eV, or 26% of its mean size.", "by_other_methods": {"about": "Enthalpy at 298 K, partly from measurement. The gases and the solid's free atoms are in each method, in Gaussians, with rev-vdW-DF2's vibrations. The atoms condense by their elements' measured enthalpies of sublimation (CRC Handbook, 2000), and a compound forms from its elements in rev-vdW-DF2. It has no spin–orbit coupling, whose lowering of a heavy atom would put deposition further downhill. No rate or simulation uses it. Against the tabulated enthalpies of 12 reductions of gaseous halides and oxides by H₂, the mean absolute error was 0.46 eV (20% of the mean size) in ωB97M-V, 0.55 (23%) in ωB97M(2) and 0.35 (15%) in CCSD(T). So ωB97M-V missed our pass mark (0.5 eV and 15%). On the 26 reactions by which the slabs' methods were checked, the mean absolute error was 0.72 eV (21% of the mean size) in ωB97M-V, 0.85 (25%) in ωB97M(2) and 0.32 (9.4%) in CCSD(T). On the 3 that burn ligands, the mean absolute error was 1.68 eV (2.7% of the mean size) in ωB97M-V, 1.68 (2.7%) in ωB97M(2) and 0.32 (2.1%) in CCSD(T) (on the 1 that gave a value). No scored case had Rh or Ir. The double hybrid ωB97M(2) can break down on Ni and Co complexes: it gives 4.0 eV for Ni(CO)4 → Ni + 4 CO, over twice CCSD(T)'s 1.9. No scored case had Co.", "enthalpy_at_25_°C_eV": {"CCSD(T)": -0.68, "ωB97M-V": -1.03, "ωB97M(2)": -0.37}}}, "doses": [{"dose": "Ni(acac)2", "sum": "Ni(acac)2(g) + 3 Si* → NiSi(s) + 2 SiOC(CH3)(CHC(CH3)(O))*", "steps": [{"step": "Ni(acac)2(g) → Ni(acac)2*", "rev-vdW-DF2": [-3.76, 0.0, 3.7, 3.7, 3.6], "r²SCAN+rVV10": [-4.14, 0.0, 3.7, 3.7, 3.6], "optB88-vdW": [-3.74, 0.0, 3.7, 3.7, 3.6], "RPBE": [-1.7, 0.0, 3.7, 3.7, 3.6]}, {"step": "Ni(acac)2* → Ni(acac)* + acac*", "note": "Its top isn't a converged saddle, but is held where a learned potential's was.", "rev-vdW-DF2": [-1.42, 0.16, 10.4, 10.7, 10.9], "r²SCAN+rVV10": [-1.78, 0.14, 10.6, 10.9, 11.1], "optB88-vdW": [-1.31, 0.14, 10.6, 10.9, 11.1], "RPBE": [8.6, 9.2, 9.7], "log10_prefactor": 12.2}, {"step": "Ni(acac)* → Ni* + acac*", "note": "Its lowest proposed path had no saddle. Any further barrier is the height of a pose on that path over the lowest one.", "rev-vdW-DF2": [-1.33, 0.68, 6.9, 8.2, 9.2], "r²SCAN+rVV10": [-1.51, 0.69, 6.8, 8.2, 9.1], "optB88-vdW": [-1.33, 0.67, 6.9, 8.3, 9.2], "RPBE": [-1.31, 0.57, 8.0, 9.2, 10.0], "log10_prefactor": 14.2}, {"step": "Ni* → Ni(s)", "reaction_energy_eV": {"rev-vdW-DF2": 0.43, "optB88-vdW": 0.39, "RPBE": 0.47}}, {"step": "3/2 Ni(s) + Si* → 1/2 Ni3Si2(s)", "times": "2/3", "reaction_energy_eV": {"rev-vdW-DF2": -0.99, "r²SCAN+rVV10": -0.96, "optB88-vdW": -0.93, "RPBE": -0.96}}, {"step": "Ni3Si2(s) + Si* → 3 NiSi(s)", "times": "1/3", "reaction_energy_eV": {"rev-vdW-DF2": -0.16, "r²SCAN+rVV10": -0.03, "optB88-vdW": -0.23, "RPBE": -0.08}}, {"step": "SiHOC(CH3)(CHC(CH3)(O))* → SiOC(CH3)(CHC(CH3)(O))* + H*", "times": "2", "rev-vdW-DF2": [-0.24, 0.38, 9.6, 10.3, 10.8], "r²SCAN+rVV10": [-0.28, 0.51, 8.3, 9.2, 9.8], "optB88-vdW": [-0.22, 0.44, 9.0, 9.8, 10.3], "RPBE": [-0.41, 0.23, 11.3, 11.7, 11.9], "bonds_at_the_saddle": "Si–H 2.48 Å", "log10_prefactor": 13.7}, {"step": "Si* + H* → SiH*", "times": "2", "rev-vdW-DF2": [0.1, 0.22, 10.6, 11.0, 11.2], "r²SCAN+rVV10": [0.2, 0.3, 9.8, 10.3, 10.7], "optB88-vdW": [0.05, 0.21, 10.7, 11.1, 11.3], "RPBE": [0.04, 0.26, 10.2, 10.6, 10.9], "bonds_at_the_saddle": "Si–H 1.96 Å", "log10_prefactor": 12.9}, {"step": "acac* + SiH* → SiHOC(CH3)(CHC(CH3)(O))*", "times": "2", "rev-vdW-DF2": [0.66, 0.71, 5.4, 6.7, 7.7], "r²SCAN+rVV10": [0.78, 0.86, 3.9, 5.5, 6.6], "optB88-vdW": [0.57, 0.63, 6.3, 7.4, 8.3], "RPBE": [0.67, 0.74, 5.1, 6.5, 7.5], "bonds_at_the_saddle": "O–Si 2.32 Å", "log10_prefactor": 13.0}]}, {"dose": "SiH3Cl", "sum": "2 SiOC(CH3)(CHC(CH3)(O))* + SiH3Cl(g) → 2 Hacac(g) + HCl(g) + 3 Si*", "steps": [{"step": "SiH3Cl(g) → SiH3Cl*", "rev-vdW-DF2": [-0.96, 0.0, 5.0, 5.0, 4.9], "r²SCAN+rVV10": [-1.14, 0.0, 5.0, 5.0, 4.9], "optB88-vdW": [-0.85, 0.0, 5.0, 5.0, 4.9], "RPBE": [-0.22, 0.0, 3.4, 3.1, 3.0]}, {"step": "SiH3Cl* → SiH2Cl* + H*", "rev-vdW-DF2": [-0.53, 0.11, 12.3, 12.5, 12.6], "r²SCAN+rVV10": [-0.64, 0.16, 11.8, 12.1, 12.2], "optB88-vdW": [-0.57, 0.12, 12.2, 12.4, 12.6], "RPBE": [-0.55, 0.16, 11.8, 12.1, 12.2], "bonds_at_the_saddle": "Si–H 2.23 Å", "log10_prefactor": 13.5}, {"step": "SiH2Cl* → SiHCl* + H*", "rev-vdW-DF2": [-0.67, 0.26, 10.9, 11.3, 11.6], "r²SCAN+rVV10": [-0.91, 0.26, 10.9, 11.3, 11.6], "optB88-vdW": [-0.63, 0.29, 10.6, 11.1, 11.4], "RPBE": [-0.68, 0.31, 10.4, 10.9, 11.3], "bonds_at_the_saddle": "Si–H 2.59 Å", "log10_prefactor": 13.6}, {"step": "SiHCl* → SiCl* + H*", "rev-vdW-DF2": [-0.3, 0.27, 10.1, 10.6, 10.9], "r²SCAN+rVV10": [-0.26, 0.41, 8.6, 9.3, 9.9], "optB88-vdW": [-0.29, 0.28, 10.0, 10.5, 10.9], "RPBE": [-0.29, 0.3, 9.8, 10.3, 10.7], "bonds_at_the_saddle": "Si–H 2.17 Å", "log10_prefactor": 13.0}, {"step": "SiCl* + H* → HCl* + Si*", "note": "Its top isn't a converged saddle, but is held where a learned potential's was.", "rev-vdW-DF2": [1.57, 1.57, -2.2, 0.8, 2.8], "r²SCAN+rVV10": [1.74, 1.74, -4.0, -0.7, 1.6], "optB88-vdW": [1.63, 1.63, -2.9, 0.1, 2.1], "RPBE": [1.62, 1.62, -3.4, -0.5, 1.6], "log10_prefactor": 14.6}, {"step": "HCl* → HCl(g)", "rev-vdW-DF2": [0.23, 0.23, 11.7, 12.0, 12.2], "r²SCAN+rVV10": [0.28, 0.28, 11.2, 11.6, 11.8], "optB88-vdW": [0.26, 0.26, 11.5, 11.8, 12.1], "RPBE": [-0.13, 0.0, 13.0, 13.1, 13.1], "log10_prefactor": 14.1}, {"step": "SiCl* → Cl* + Si*", "times": "2", "rev-vdW-DF2": [0.02, 0.48, 7.3, 8.2, 8.8], "r²SCAN+rVV10": [-0.08, 0.54, 6.7, 7.7, 8.4], "optB88-vdW": [0.05, 0.48, 7.3, 8.2, 8.8], "RPBE": [0.17, 0.63, 5.7, 6.9, 7.7], "bonds_at_the_saddle": "Si–Cl 2.17 Å", "log10_prefactor": 12.4}, {"step": "SiOC(CH3)(CHC(CH3)(O))* + Cl* → SiClOC(CH3)(CHC(CH3)(O))*", "times": "2", "rev-vdW-DF2": [-0.29, 7.4, 8.3, 8.9], "r²SCAN+rVV10": [-0.31, 0.45, 7.5, 8.3, 8.9], "optB88-vdW": [-0.21, 0.48, 7.1, 8.0, 8.7], "RPBE": [-0.01, 0.69, 4.9, 6.2, 7.1], "bonds_at_the_saddle": "Si–Cl 2.53 Å", "log10_prefactor": 12.3}, {"step": "SiClOC(CH3)(CHC(CH3)(O))* → acac* + SiCl*", "times": "2", "rev-vdW-DF2": [-0.24, 0.41, 9.1, 9.9, 10.4], "r²SCAN+rVV10": [-0.31, 0.47, 8.5, 9.4, 10.0], "optB88-vdW": [-0.24, 0.31, 10.2, 10.8, 11.2], "RPBE": [0.23, 10.9, 11.4, 11.7], "bonds_at_the_saddle": "O–Si 2.27 Å", "log10_prefactor": 13.5}, {"step": "acac* + H* → Hacac*", "times": "2", "rev-vdW-DF2": [0.96, 1.28, 0.4, 2.7, 4.3], "r²SCAN+rVV10": [1.5, -1.9, 0.7, 2.6], "optB88-vdW": [1.02, 1.34, -0.3, 2.1, 3.8], "RPBE": [1.01, 1.38, -0.7, 1.8, 3.5], "bonds_at_the_saddle": "O–H 1.42 Å", "log10_prefactor": 13.9}, {"step": "Hacac* → Hacac(g)", "times": "2", "rev-vdW-DF2": [2.26, 2.26, -3.8, 0.3, 3.2], "r²SCAN+rVV10": [2.78, 2.78, -9.4, -4.3, -0.7], "optB88-vdW": [2.26, 2.26, -3.8, 0.3, 3.2], "RPBE": [0.52, 0.52, 13.0, 13.1, 13.1], "log10_prefactor": 20.2}]}]}, "competing_reactions": {"fastest_steps_of_each_reactant_and_ligand": {"Ni(acac)2*": [{"step": "Ni(acac)2* → Ni(acac)* + acac*", "values": "as above"}, {"step": "Ni(acac)2* → Ni(CH3C(O)CHC(CH2)O)(acac)* + H*", "rev-vdW-DF2": [-0.51, 3.6, 5.3, 6.6], "r²SCAN+rVV10": [-0.7, 1.11, 3.1, 4.9, 6.2], "optB88-vdW": [-0.53, 1.02, 4.0, 5.7, 6.9], "RPBE": [-0.53, 1.03, 3.9, 5.6, 6.8], "bonds_at_the_saddle": "C–H 1.53 Å", "log10_prefactor": 14.6}, {"step": "Ni(acac)2* + H* → Ni(acac)* + Hacac*", "note": "Its top isn't a converged saddle, but is held where a learned potential's was.", "rev-vdW-DF2": [-0.47, 1.3, 3.3, 4.6], "r²SCAN+rVV10": [-0.65, 1.32, -0.7, 1.6, 3.2], "optB88-vdW": [-0.29, 1.22, 0.3, 2.5, 4.0], "RPBE": [0.55, 1.0, 3.0, 4.4], "log10_prefactor": 13.2}, {"step": "Ni(acac)2* → Ni(acac)2(g)", "rev-vdW-DF2": [3.76, 3.76, -20.8, -13.8, -9.0], "r²SCAN+rVV10": [4.14, 4.14, -24.8, -17.1, -11.8], "optB88-vdW": [3.74, 3.74, -20.6, -13.6, -8.8], "RPBE": [1.7, 1.7, 1.2, 4.3, 6.5], "log10_prefactor": 19.2}], "SiH3Cl*": [{"step": "SiH3Cl* → SiH2Cl* + H*", "values": "as above"}, {"step": "SiH3Cl* → SiH3* + Cl*", "rev-vdW-DF2": [-0.5, 0.23, 10.2, 10.6, 10.9], "r²SCAN+rVV10": [-0.6, 0.19, 10.6, 10.9, 11.1], "optB88-vdW": [-0.55, 0.27, 9.7, 10.2, 10.5], "RPBE": [-0.48, 0.36, 8.8, 9.4, 9.9], "bonds_at_the_saddle": "Si–Cl 2.54 Å", "log10_prefactor": 12.6}, {"step": "SiH3Cl* → SiH3Cl(g)", "rev-vdW-DF2": [0.96, 0.96, 6.7, 8.4, 9.6], "r²SCAN+rVV10": [1.14, 1.14, 4.7, 6.8, 8.2], "optB88-vdW": [0.85, 0.85, 7.9, 9.4, 10.4], "RPBE": [0.22, 0.22, 13.0, 13.1, 13.1], "log10_prefactor": 16.8}], "acac*": [{"step": "acac* → CH3C(O)CHC(CH2)O* + H*", "rev-vdW-DF2": [0.0, 1.08, 2.6, 4.3, 5.6], "r²SCAN+rVV10": [-0.13, 1.7, 3.6, 5.0], "optB88-vdW": [0.02, 1.17, 1.7, 3.6, 5.0], "RPBE": [0.07, 1.28, 0.4, 2.6, 4.1], "bonds_at_the_saddle": "C–H 1.65 Å", "log10_prefactor": 13.9}]}, "the_precursor_alone": {"about": "One dose and purge of the precursor on the clean face at 400 °C, in rev-vdW-DF2's simulation.", "gases_given_off_less_taken_up_per_nm2": {"H2(g)": 4.1, "Ni(acac)2(g)": -2.7, "C2H2(g)": 1.4, "CH2CCHCCH(g)": 0.88, "CH2CHCHCCH2(g)": 0.78}, "left_on_each_nm2": {"O*": 6.7, "SiOC(CH3)(CHC(CH3)(O))*": 1.9, "CH2CCHCCH*": 0.9, "Si*": 0.58, "Ni*": 0.58, "CH2CCHC*": 0.18}, "doubt": "For its gases to leave at 400 °C, the model's crowding has to weaken their binding: CH2CCHCCH's by at least 1.5 eV. On a real face they may stay, or react in another way.", "one_of_its_routes": "5 NiSi(s) + Ni(acac)2(g) → 3 Ni2Si(s) + 2 SiOC(CH3)(CHC(CH3)(O))*", "steps": [{"step": "Ni(acac)2(g) → Ni(acac)2*", "values": "as above"}, {"step": "Ni(acac)2* → Ni(acac)* + acac*", "values": "as above"}, {"step": "Ni(acac)* → Ni* + acac*", "values": "as above"}, {"step": "Ni* → Ni(s)", "values": "as above"}, {"step": "SiHOC(CH3)(CHC(CH3)(O))* → SiOC(CH3)(CHC(CH3)(O))* + H*", "times": "2", "values": "as above"}, {"step": "acac* + SiH* → SiHOC(CH3)(CHC(CH3)(O))*", "times": "2", "values": "as above"}, {"step": "2 NiSi(s) → Ni2Si(s) + Si*", "times": "3", "reaction_energy_eV": {"rev-vdW-DF2": 0.1, "r²SCAN+rVV10": 0.01, "optB88-vdW": 0.14, "RPBE": 0.05}}, {"step": "Ni(s) + Si* → NiSi(s)", "reaction_energy_eV": {"rev-vdW-DF2": -0.71, "r²SCAN+rVV10": -0.65, "optB88-vdW": -0.7, "RPBE": -0.67}}, {"step": "Si* + H* → SiH*", "times": "2", "values": "as above"}]}, "by_thermodynamics": {"about": "Each reactant's most favourable overall reaction by itself or with the film, whatever its rate, among the calculated solids and this network's gases, by rev-vdW-DF2's free energy at 300 °C.", "Ni(acac)2": {"reaction": "25 NiSi(s) + Ni(acac)2(g) → 13 Ni2Si(s) + 2 SiO2(s) + 10 SiC(s) + 7 H2(g)", "electronic energy, and free energy at 200, 300 and 400 °C with each gas at 1 bar, in eV": {"rev-vdW-DF2": [-10.33, -14.33, -14.87, -15.39], "r²SCAN+rVV10": [-12.26, -16.26, -16.8, -17.32], "optB88-vdW": [-11.49, -15.49, -16.03, -16.55], "RPBE": [-6.59, -10.59, -11.13, -11.65]}, "agreement": "The functionals agree on the sign at 300 °C, where they differ by up to 5.67 eV, or 39% of its mean size."}, "SiH3Cl": {"reaction": "3/4 NiSi(s) + SiH3Cl(g) → 3/4 NiSi2(s) + 1/4 SiCl4(g) + 3/2 H2(g)", "electronic energy, and free energy at 200, 300 and 400 °C with each gas at 1 bar, in eV": {"rev-vdW-DF2": [-0.2, -0.54, -0.6, -0.66], "r²SCAN+rVV10": [-0.25, -0.59, -0.65, -0.71], "optB88-vdW": [-0.09, -0.43, -0.49, -0.55], "RPBE": [-0.02, -0.36, -0.42, -0.48]}, "agreement": "The functionals agree on the sign at 300 °C, where they differ by up to 0.23 eV, or 43% of its mean size."}}, "decomposition_in_the_gas": {"method": "Single points in Gaussian bases in our DFT code, on PBE0-D3(BJ) structures, for the single steps that a search with the learned potential OrbMol-v2 found likeliest. Saddles have transition-state theory's rates, and bonds that break without one a ceiling, from rejoining at every collision. The rates are for 10 Pa of the vapour in 100 Pa of N2, and are forward ones alone, so less is lost where the products rejoin. Surfaces, chains and routes of several steps aren't counted, and can be far faster. Against 5 measured rates of silanes' and aluminium alkyls' eliminations at high pressure, the rates were off by a mean factor of 18.1 in ωB97M-V, 19.8 in PBE0-D3(BJ) and 86.0 in r²SCAN-D4. As free-energy barriers, in ωB97M-V, 8 differences between them of over 0.2 eV (0.68 on average) were 29% off, and 100% had the right sign. So ωB97M-V missed our pass mark (tenfold, with differences under 50% off and 85% right in sign). No transition metal's rate was checked, nor the slowing at low pressure. These rates aren't in the simulation.", "Ni(acac)2": {"fastest_at_400_°C": "Ni(acac)2 → Ni(acac)(CH3) + CH3C(O)CHCO", "doubts": ["Some of these results are doubtful; see the notes after them."], "log10 of a ceiling on the calculated channels' forward rate per second at 200, 300 and 400 °C": {"ωB97M-V": [-10.2, -6.0, -3.0], "PBE0-D3(BJ)": [-9.4, -5.3, -2.4], "r²SCAN-D4": [-10.0, -4.3, -0.3], "ωB97M(2)": [-12.4, -6.2, -1.9], "CCSD(T)": [-10.5, -4.7, -0.6]}, "notes_on_the_results": {"doubts": ["The fastest channel, Ni(acac)2 → Ni(acac)(CH3) + CH3C(O)CHCO, needs a change of spin, so its real rate may be lower by many powers of ten.", "ωB97M-V's barrier of Ni(acac)2 → Ni(acac)(CH3) + CH3C(O)CHCO is 31 kJ/mol above CCSD(T)'s 192 (both electronic), so the main value is unsure."]}}, "SiH3Cl": {"fastest_at_400_°C": "SiH3Cl → SiHCl + H2", "log10 of the calculated channels' forward rate per second at 200, 300 and 400 °C": {"ωB97M-V": [-16.1, -11.2, -7.7], "PBE0-D3(BJ)": [-14.9, -10.2, -6.9], "r²SCAN-D4": [-14.4, -9.8, -6.6], "ωB97M(2)": [-17.2, -12.1, -8.5], "CCSD(T)": [-16.5, -11.5, -8.0]}}}}, "simulated_growth": {"about": "Simulated every 25 °C. Growth is the metal's atoms a nm² in the last cycle, and counts from 0.15. It's unlimited, as in chemical vapour deposition, if it's over 30 or if a dose of the precursor by itself still deposits over a quarter as much after 200 to 1,900 s of it, on the shared steps, which lack any traps or routes that this cycle's add. That deposit may then still be changing, by tenfold or more. What one reactant deposits otherwise is named at about that share, and etching is a net loss of the metal. Such rates assume an endless supply of gas. Self-limited growth needn't be saturated, since the cycle may clear the residues that stop a reactant by itself. A window is where growth is self-limited, the metal's share of the deposit is within 9 at.% of the film's, the precursor doesn't go on depositing with its residues, and no foreign solid is named. One is named only if it's favoured at the end of every dose (in unlimited growth, of the precursor's), among the elements and the incomplete set of compounds, nearly all binary, that were calculated. The face also has to hold over one atom a nm² of each of its foreign elements, even if only in whole ligands, so a solid may be favoured within a window too. Of several, the one that gains most for each of its atoms is named, though another may be more stable. Wherever growth passed those tests as self-limited, up to five cycles were also run with the precursor's dose 100 times as long, and likewise with that of any co-reactant with Al or Zn. The precursor's part of a deposit is its metal, and that co-reactant's is all the rest. Unless that part was then under 4.5 atoms a nm², or under 7.5 times the usual growth, whole runs followed with the dose 10 and 100 times as long, and one that swings gives its mean. A rise from one length to the next is steep if each usual dose's length adds over 0.15 atoms a nm², and over a quarter of the usual growth. Growth doesn't count as self-limited where that part passes 45 atoms a nm² (80 for the precursor on a metal, with a co-reactant of Si or B, or with one of Al or Zn where the precursor alone deposits under 0.15) with or after a steep rise, even if it then levels off. Where the hundredfold dose gave under 45, but over 13.5 and over 22.5 times the usual growth, a dose 1,000 times as long was run too, which counts only if its own rise is steep. All those runs start from the clean face, which a longer dose can poison sooner, so a rise can be missed. The amounts are given up to 400 °C, and not for the further runs. All four functionals put every checked deposition from a halide, a carbonyl or RuO4 too far uphill, by about half of its enthalpy's mean size, so a lack of growth, or etching, may be false even where they agree.", "doubt": "As the precursor lands, a ligand already lets go of much of its hold on the metal, so its binding includes that, and its first barriers aren't those of the whole molecule. Whether a search finds such a form is partly chance, and can make similar precursors' binding differ by over 2 eV. The precursor's carbon has no sink in the model's main runs, so any that stays shuts the face, and limits the growth by assumption. A lack of deposition by the precursor alone, or a window's upper end, is therefore no sign that it's stable. In the other limit, if its carbon can also become graphite with no barrier, which may be too easy, the precursor alone still stops up to 650 °C in rev-vdW-DF2. Other residues, or fragments that don't reach bare C, can still shut the face, so that is no sign of stability either. Near or below the simulated amounts of O*, DFT's layers rebuild the face or react, so their saturation is unsure, and a real face may go on reacting. Whether rev-vdW-DF2 has a window rests on which adsorbates are assumed to crowd each other.", "rev-vdW-DF2": {"outcomes": {"50 to 175 °C": "no growth of NiSi, with solid SiO2 favoured", "200 to 300 °C": "no growth of NiSi, with solid SiC favoured", "325 to 650 °C": "no growth of NiSi, with solid SiO2 favoured"}, "°C": [100, 150, 200, 250, 300, 350, 400], "Ni in a cycle": [0, 0, 0, 0, 0, 0, 0], "Si in a cycle": [0, 0, 0, 0, 0, 0, 0], "Ni from the precursor alone, with no sink for its carbon": [0, 0, 0, 0, 0, 0, 0], "Ni from the precursor alone, if its residues can form solids, and its carbon graphite, with no barrier": [0, 0, 0, 0, 0, 0, 0], "still_changing_in_the_last_cycle": "325 °C", "C left in broken ligands by its first dose": [23, 23, 23, 21, 21, 20], "at_400_°C_where_the_cycles_give_no_growth": {"left_on_each_nm2": {"O*": 10}, "most_limiting_step": "The face is still slowly filling with O, of which the doses remove less than they bring."}}, "r²SCAN+rVV10": {"outcomes": {"50 to 200 °C": "no growth of NiSi, with solid SiO2 favoured", "225 to 350 °C": "no growth of NiSi, with solid SiC favoured", "375 to 650 °C": "no growth of NiSi, with solid SiO2 favoured"}, "°C": [100, 150, 200, 250, 300, 350, 400], "Ni in a cycle": [0, 0, 0, 0, 0, 0, 0], "Si in a cycle": [0, 0, 0, 0, 0, 0, 0], "Ni from the precursor alone, with no sink for its carbon": [0, 0, 0, 0, 0, 0, 0.0095], "Ni from the precursor alone, if its residues can form solids, and its carbon graphite, with no barrier": [0, 0, 0, 0, 0, 0, 0], "still_changing_in_the_last_cycle": "400 °C", "C left in broken ligands by its first dose": [23, 23, 23, 22, 21, 20], "at_400_°C_where_the_cycles_give_no_growth": {"left_on_each_nm2": {"O*": 10}, "most_limiting_step": "C* + O* → CO*, in the dose and purge of SiH3Cl. Its barrier on the bare face is 2.30 eV. Made ten times faster both ways, it raises the growth a few cycles later from 0.00039 to 0.0013, the most of 2 tried that pile up no residue. Over the last 20 of 200 more cycles the mean growth is 0.0045 with that haste, and 6.3e-06 without."}}, "optB88-vdW": {"outcomes": {"50 to 200 °C": "no growth of NiSi, with solid SiO2 favoured", "225 to 275 °C": "no growth of NiSi, with solid SiC favoured", "300 to 650 °C": "no growth of NiSi, with solid SiO2 favoured"}, "°C": [100, 150, 200, 250, 300, 350, 400], "Ni in a cycle": [0, 0, 0, 0, 0, 0, 0], "Si in a cycle": [0, 0.0068, 0.0076, 0, 0, 0, 0], "Ni from the precursor alone, with no sink for its carbon": [0, 0, 0, 0, 0, 0, 0], "Ni from the precursor alone, if its residues can form solids, and its carbon graphite, with no barrier": [0, 0, 0, 0, 0, 0, 0], "C left in broken ligands by its first dose": [23, 23, 20, 20, 18, 11], "at_400_°C_where_the_cycles_give_no_growth": {"left_on_each_nm2": {"O*": 10}}}, "RPBE": {"outcomes": {"50 to 650 °C": "no growth of NiSi, with solid SiO2 favoured"}, "°C": [100, 150, 200, 250, 300, 350, 400], "Ni in a cycle": [0, 0.011, 0, 0, 0, 0, 0], "Si in a cycle": [0.0055, 0.025, 0, 0, 0, 0, 0], "Ni from the precursor alone, with no sink for its carbon": [0, 0.0073, 0, 0, 0, 0, 0], "Ni from the precursor alone, if its residues can form solids, and its carbon graphite, with no barrier": [0, 0.0073, 0, 0, 0, 0, 0], "still_changing_in_the_last_cycle": "150 to 175 °C", "C left in broken ligands by its first dose": [12, 18, 0], "at_400_°C_where_the_cycles_give_no_growth": {"left_on_each_nm2": {"O*": 9.3}, "most_limiting_step": "The face is still slowly filling with O, of which the doses remove less than they bring."}}, "rev-vdW-DF2, if every adsorbate crowds every other": {"50 °C": "self-limited growth", "75 °C": "self-limited growth, off the film's composition", "100 to 175 °C": "no growth of NiSi", "200 to 650 °C": "no growth of NiSi, with solid SiO2 favoured"}, "rev-vdW-DF2, if a metal atom can join or leave the film with one halogen, as at a kink": {"50 to 175 °C": "no growth of NiSi, with solid SiO2 favoured", "200 to 300 °C": "no growth of NiSi, with solid SiC favoured", "325 to 650 °C": "no growth of NiSi, with solid SiO2 favoured"}}, "one_simulated_cycle": {"about": "Cycle 100 of rev-vdW-DF2's simulation at 400 °C, on each nm². Only the largest amounts are given.", "doses": [{"dose": "Ni(acac)2", "gases_given_off_less_taken_up": {}, "left_after_its_purge": {"Si*": 16, "O*": 10}, "change_in_solids": {}}, {"dose": "SiH3Cl", "gases_given_off_less_taken_up": {}, "left_after_its_purge": {"Si*": 16, "O*": 10}, "change_in_solids": {}}]}, "simulated_window_up_to_400_°C": {"rev-vdW-DF2": "none", "r²SCAN+rVV10": "none", "optB88-vdW": "none", "RPBE": "none", "agreement": "No functional has one.", "rev-vdW-DF2, if every adsorbate crowds every other": "50 °C", "rev-vdW-DF2, if a metal atom can join or leave the film with one halogen, as at a kink": "none"}}